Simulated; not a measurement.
{"formula": "MgVP2O7", "space_group": "P2_1/c", "property": "electric field gradients and quadrupole couplings", "method": {"name": "r²SCAN+U (U = 1 eV on V)", "program": "dft", "known_error": "In our tests on 74 crystals, none a known magnet or with a U, 83 quadrupole couplings lay typically 10% from the measured ones, but small ones can be far off, and in four salts with nearly degenerate d orbitals Fe's Mössbauer splittings were mostly 1.6 to 3 times too large."}, "notes": ["The gradients are for atoms at rest. Vzz is the tensor's principal value of largest size. A coupling is the size of eQVzz/h, for the isotope's tabulated quadrupole moment Q (Stone, IAEA, INDC(NDS)-0833, 2021). A site's number counts its element's sites in the structure's order.", "The gradients are those of the magnetic state, whose order, uneven filling of the orbitals or slight distortion can give a site a gradient or an asymmetry that the structure's symmetry forbids. Where it makes a site's atoms differ, the largest is given. An NQR line leaves out the hyperfine field of that order, which would split it.", "The remaining notes are on the crystal's structure and ground state.", "In our tests on oxides, the gap in r²SCAN with a U missed measured ones by 0.5 eV on average, and was about as often too wide as too narrow.", "r²SCAN+U can choose the wrong magnetic order, or give one to a crystal that really has none."], "caution": "Some of these results are doubtful; see the notes after them.", "structure": {"cell": {"a": 7.021, "b": 8.442, "c": 9.075, "beta": 113.25}, "sites": [["Mg", "4e", 0.1936, 0.0573, 0.315], ["V", "4e", 0.2667, 0.075, 0.8949], ["P", "4e", 0.0293, 0.72, 0.9657], ["P", "4e", 0.4346, 0.7305, 0.2508], ["O", "4e", 0.0186, 0.0897, 0.6598], ["O", "4e", 0.0462, 0.617, 0.3994], ["O", "4e", 0.1219, 0.2229, 0.4511], ["O", "4e", 0.2491, 0.665, 0.0927], ["O", "4e", 0.3829, 0.2356, 0.3009], ["O", "4e", 0.3733, 0.6127, 0.7954], ["O", "4e", 0.4699, 0.6017, 0.3766]], "relaxed_in": "r²SCAN+U (U = 1 eV on V)", "starting_structure": "a calculated one from the Materials Project"}, "values": {"sites": {"Mg": {"Vzz_1e21_V_per_m2": 2.31, "asymmetry": 0.11, "isotope": "25Mg", "quadrupole_coupling_size_MHz": 11.1, "highest_NQR_line_MHz": 3.32}, "V": {"Vzz_1e21_V_per_m2": -1.61, "asymmetry": 0.89, "Vzz_axis": "towards a neighbouring O", "isotope": "51V", "quadrupole_coupling_size_MHz": 2.03, "highest_NQR_line_MHz": 0.398}, "P1": {"Vzz_1e21_V_per_m2": 5.06, "asymmetry": 0.1}, "P2": {"Vzz_1e21_V_per_m2": 6.17, "asymmetry": 0.33}, "O1": {"Vzz_1e21_V_per_m2": 9.58, "asymmetry": 0.35, "isotope": "17O", "quadrupole_coupling_size_MHz": 5.93, "highest_NQR_line_MHz": 1.74}, "O2": {"Vzz_1e21_V_per_m2": 9.28, "asymmetry": 0.54, "isotope": "17O", "quadrupole_coupling_size_MHz": 5.75, "highest_NQR_line_MHz": 1.64}, "O3": {"Vzz_1e21_V_per_m2": 9.26, "asymmetry": 0.3, "isotope": "17O", "quadrupole_coupling_size_MHz": 5.73, "highest_NQR_line_MHz": 1.69}, "O4": {"Vzz_1e21_V_per_m2": 13.8, "asymmetry": 0.35, "isotope": "17O", "quadrupole_coupling_size_MHz": 8.53, "highest_NQR_line_MHz": 2.5}, "O5": {"Vzz_1e21_V_per_m2": 9.32, "asymmetry": 0.37, "isotope": "17O", "quadrupole_coupling_size_MHz": 5.77, "highest_NQR_line_MHz": 1.69}, "O6": {"Vzz_1e21_V_per_m2": 9.27, "asymmetry": 0.25, "isotope": "17O", "quadrupole_coupling_size_MHz": 5.74, "highest_NQR_line_MHz": 1.7}, "O7": {"Vzz_1e21_V_per_m2": 9.33, "asymmetry": 0.65, "isotope": "17O", "quadrupole_coupling_size_MHz": 5.78, "highest_NQR_line_MHz": 1.62}}}, "ground_state": {"method": "r²SCAN+U", "program": "dft", "energy_above_hull_meV_per_atom": 9, "magnetic_order": "antiferromagnetic"}, "notes_on_the_results": {"notes": ["By Löwdin's projections, V's d orbitals hold 3.51 electrons, and dxy + dx²−y² − (dxz + dyz)/2 − dz² is +0.02, with z along the axis of Vzz. These counts move charge from anions to cations, so they compare only between sites with like neighbours, and to about 0.03 electron. A positive imbalance makes Vzz more positive, but uneven p orbitals, which aren't counted, often outweigh it.", "Where the asymmetry is near 1, Vzz's sign and axis say little."]}, "run_times": {"this_property": ["r²SCAN+U single point with electric field gradients (44 atoms, 72 k-points, spin-polarised): 1.7 min on 16 vCPUs (AMD EPYC).", "r²SCAN+U single point (44 atoms, 72 k-points, spin-polarised): 2.2 min on 16 vCPUs (AMD EPYC).", "Together these used 62 vCPU-minutes."]}}